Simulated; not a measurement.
{"formula": "Cu2NiSnS4", "space_group": "P1", "property": "altermagnetism and spin splitting", "method": {"name": "r²SCAN", "program": "dft", "known_error": "Its classing of a given order agreed with a second analysis for all 137 antiferromagnets in our tests, so it is as sure as the calculated order and structure."}, "notes": ["These values belong to the calculated collinear order, which may well not be the real one, and another order would have others.", "The values leave out spin–orbit coupling.", "The remaining notes are on the crystal's structure and ground state.", "Without a U, r²SCAN can turn an insulating sulfide or selenide with moments into a metal, as r²SCAN did GaV₄S₈ in our tests, though most such metals had no gap in HSE06 either.", "r²SCAN can give a metal moments that are too large, or that the real one lacks, and can choose the wrong order."], "caution": "The crystal's structure or ground state is in some doubt; see the notes after the results.", "structure": {"cell": {"a": 5.268, "b": 5.387, "c": 6.509, "alpha": 67.06, "beta": 66.41, "gamma": 89.67}, "sites": [["Cu", "1a", 0, 0, 0], ["Cu", "1a", 0.2515, 0.7316, 0.5076], ["Ni", "1a", 0.7752, 0.2355, 0.5018], ["Sn", "1a", 0.4993, 0.4783, 0.009], ["S", "1a", 0.1015, 0.6238, 0.2608], ["S", "1a", 0.3778, 0.3491, 0.7351], ["S", "1a", 0.6271, 0.0889, 0.2792], ["S", "1a", 0.8841, 0.8698, 0.7496]], "relaxed_in": "r²SCAN", "starting_structure": "a calculated one from the Materials Project"}, "values": {"is_altermagnet": false, "largest_spin_moment_within_a_sphere_μB": 1.22}, "ground_state": {"method": "r²SCAN", "program": "dft", "energy_above_hull_meV_per_atom": 18, "magnetic_order": "antiferromagnetic", "kind_of_order_is_decided_in_this_method": false}, "notes_on_the_results": {"notes": ["In the calculated order, spins are parallel out to 5.27 Å, and opposed in all of the Ni–Ni pairs at 5.39 Å and in all at 6.51 Å. The real crystal's pattern can be another.", "It isn't an altermagnet, since a translation takes one spin's atoms to the other's, which makes the two spins' bands the same at every k-point. None of the orders that were searched is one.", "The remaining notes are on the crystal's structure and ground state.", "The crystal's relaxation began in space group I-4 with 8 atoms in the primitive cell, and didn't keep that symmetry.", "The magnetic order is undecided, since the states that were compared may fill their orbitals differently."]}}